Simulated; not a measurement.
{"formula": "CaWO4", "space_group": "I4_1/a", "property": "infrared spectrum", "method": {"name": "r²SCAN, from the harmonic vibrations at Γ and the Born charges", "program": "dft", "known_error": "In our tests of r²SCAN on 200 measured infrared and Raman lines of 41 crystals, half of the frequencies were within 1.6% and nine in ten within 7%, soft ones worst, but no intensity was compared with a measurement."}, "notes": ["By symmetry, the optical modes are 3Ag + 5Bg + 5Eg, seen in Raman spectra alone; 4Au + 4Eu, seen in infrared spectra alone; and 3Bu, seen in neither.", "The lines are at their harmonic, transverse frequencies. Stability away from Γ wasn't calculated. Only some are described one by one, mostly the strongest. Intensities are areas, averaged over directions and for a mole of the formula as it's written. A relative one has the largest as 100, and is null where symmetry forbids the line. Brackets give the direction of the field that is absorbed. Only the main shares of the kinetic energy are given. A line with no motion named may still stretch bonds.", "The values leave out spin–orbit coupling.", "The remaining notes are on the crystal's structure and ground state.", "In a wide-gap oxide of Ti, V, Nb, Ta, Mo or W, the gap in r²SCAN is typically 0 to 15% below the measured edge of absorption, by our tests."], "values": {"infrared_active_lines": 8, "strongest_line_cm-1": 794, "its_intensity_km_per_mol": 1835, "total_intensity_km_per_mol": 4108, "highest_polar_longitudinal_frequency_cm-1": 903, "lines": [{"frequency_cm-1": 85, "symmetry": "Bg", "relative_intensity": null, "raman_active": true, "kinetic_energy": "W 84%", "motion": "shifts WO₄ groups"}, {"frequency_cm-1": 144, "symmetry": "Eu (⊥ c)", "relative_intensity": 4, "raman_active": false, "kinetic_energy": "O 95%", "motion": "turns WO₄ groups"}, {"frequency_cm-1": 201, "symmetry": "Eu (⊥ c)", "relative_intensity": 27, "raman_active": false, "kinetic_energy": "Ca 83%"}, {"frequency_cm-1": 240, "symmetry": "Au (∥ c)", "relative_intensity": 20, "raman_active": false, "kinetic_energy": "O 75%, Ca 24%", "motion": "bends WO₄ groups"}, {"frequency_cm-1": 306, "symmetry": "Eu (⊥ c)", "relative_intensity": 18, "raman_active": false, "kinetic_energy": "O 90%", "motion": "bends WO₄ groups"}, {"frequency_cm-1": 436, "symmetry": "Au (∥ c)", "relative_intensity": 4, "raman_active": false, "kinetic_energy": "O 97%", "motion": "bends WO₄ groups"}, {"frequency_cm-1": 785, "symmetry": "Au (∥ c)", "relative_intensity": 50, "raman_active": false, "kinetic_energy": "O 90%", "motion": "stretches W–O antisymmetrically"}, {"frequency_cm-1": 794, "symmetry": "Eu (⊥ c)", "relative_intensity": 100, "raman_active": false, "kinetic_energy": "O 87%", "motion": "stretches W–O antisymmetrically"}, {"frequency_cm-1": 925, "symmetry": "Bu", "relative_intensity": null, "raman_active": false, "kinetic_energy": "O 100%", "motion": "stretches W–O symmetrically"}], "all_absorbing_lines_cm-1": [144, 177, 201, 240, 306, 436, 785, 794], "their_relative_intensities": [4, 1, 27, 20, 18, 4, 50, 100]}, "structure": {"origin_choice": 2, "cell": {"a": 5.243, "c": 11.341}, "sites": [["Ca", "4a", 0, 0.25, 0.125], ["W", "4b", 0, 0.25, 0.625], ["O", "16f", 0.1535, 0.0087, 0.711]], "relaxed_in": "r²SCAN", "starting_structure": "a calculated one from the Materials Project"}, "measured": ["The measured highest Raman-active phonon that isn't an LO mode is 910 cm⁻¹, by Raman scattering, on a single crystal (Frank et al., Crystals, 2019).", "A measured frequency includes anharmonicity, which a harmonic one leaves out, and a mode that the measurement doesn't see can lie higher."], "ground_state": {"method": "r²SCAN", "program": "dft", "energy_above_hull_meV_per_atom": 0, "magnetic_order": "none"}, "notes_on_the_results": {"notes": ["The measured lines, matched by symmetry and order, are as quoted by Manjón et al. (arXiv:cond-mat/0605647).", "The Born charges, as means over directions and each element's atoms, are 2.81 for Ca, 4.60 for W and −1.85 for O.", "The remaining notes are on the crystal's structure and ground state.", "The crystal's relaxation began in space group C2/c with 12 atoms in the primitive cell, and ended within 0.03 Å of the higher symmetry of space group I4_1/a.", "An estimate puts this formula's other structure higher. It rests on a stored DFT result in the DFT code's r²SCAN+rVV10, shifted by a fit to the scale of the DFT code's r²SCAN. Only the shift depends on a structure that a learned potential relaxed."]}, "run_times": {"this_property": ["r²SCAN DFPT Γ-point phonons, permittivity and Born charges with their ground state (12 atoms, 75 k-points): 2.5 min on 16 vCPUs (AMD EPYC)."]}}